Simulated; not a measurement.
{"series": "added HX (4.0 per nm², or 1/4 for each (1×1) cell of the unreconstructed face), on diamond(100)-(2×1), with one H on each dimer atom", "what_changes": "the halogen X", "about": "These values are gathered from the members' own records, and the series may have further members that aren't given here. A pair of members is compared in the methods that have both. The methods disagree on it if two put it in opposite orders, each by more than any stated margin, and it's otherwise too close to tell if one is within that margin. Signs are counted likewise. A percentage is null where the mean size is within the margin. Agreement between methods doesn't show that they're right.", "quantities": [{"quantity": "the mean energy of HX(g) → HX(surface, split or whole), in eV", "methods_and_checks": ["r²SCAN+rVV10, on the lowest structures that a search on learned potentials and DFT's relaxations found. A mean or a change counts from the starting surface. RPBE, rev-vdW-DF2 and HSE06 are single points on the r²SCAN+rVV10 structures and lattice, and of those only rev-vdW-DF2 has dispersion. The cell keeps the untreated lattice, so a modified layer can be strained. Energies have no zero-point, thermal or spin–orbit terms, and none is a barrier. Against measurements, r²SCAN+rVV10 overbound atoms on metals by a mean 12% of their bonds (28% for halogens), where RPBE erred by 5%, and its shifts of levels were off by 38%. Both missed our marks. No binding energy was checked on a semiconductor."], "members": [{"member": "F", "note": "Back bonds broken in the cell: 1. Added atoms that lie beneath a neighbour, other than H on N, O or a halogen: 0. Still whole: 3 of the 4 HF. A whole HF that only dispersion holds didn't count, and might be lower.", "r²SCAN+rVV10": -0.1, "RPBE": 0.28, "rev-vdW-DF2": -0.02, "HSE06": 0.09}, {"member": "Cl", "note": "Back bonds broken in the cell: 1. Added atoms that lie beneath a neighbour, other than H on N, O or a halogen: 0. Still whole: 3 of the 4 HCl. A whole HCl that only dispersion holds didn't count, and would probably be lower.", "r²SCAN+rVV10": 0.02, "RPBE": 0.44, "rev-vdW-DF2": 0.06, "HSE06": 0.24}], "agreement": {"margin": 0.03, "all methods": {"on_each_member's_sign": {"agree": 0, "disagree": 1, "too_close_to_tell": 1}, "on_each_pair's_order": {"agree": 1, "disagree": 0}}, "RPBE against r²SCAN+rVV10": {"on_each_member's_sign": {"agree": 0, "disagree": 1, "too_close_to_tell": 1}, "on_each_pair's_order": {"agree": 1, "disagree": 0}, "mean_difference": 0.4, "mean_absolute_difference_as_percent_of_the_mean_size": 666.7, "mean_absolute_difference_in_changes_between_members_as_percent_of_their_mean_size": 33.3}, "rev-vdW-DF2 against r²SCAN+rVV10": {"on_each_member's_sign": {"agree": 0, "disagree": 0, "too_close_to_tell": 2}, "on_each_pair's_order": {"agree": 1, "disagree": 0}, "mean_difference": 0.06, "mean_absolute_difference_as_percent_of_the_mean_size": 100.0, "mean_absolute_difference_in_changes_between_members_as_percent_of_their_mean_size": 33.3}, "HSE06 against r²SCAN+rVV10": {"on_each_member's_sign": {"agree": 0, "disagree": 1, "too_close_to_tell": 1}, "on_each_pair's_order": {"agree": 1, "disagree": 0}, "mean_difference": 0.205, "mean_absolute_difference_as_percent_of_the_mean_size": 341.7, "mean_absolute_difference_in_changes_between_members_as_percent_of_their_mean_size": 25.0}}}, {"quantity": "the rise of the vacuum level over the slab's inside, in eV", "methods_and_checks": ["r²SCAN+rVV10, on the lowest structures that a search on learned potentials and DFT's relaxations found. A mean or a change counts from the starting surface. RPBE, rev-vdW-DF2 and HSE06 are single points on the r²SCAN+rVV10 structures and lattice, and of those only rev-vdW-DF2 has dispersion. The cell keeps the untreated lattice, so a modified layer can be strained. Energies have no zero-point, thermal or spin–orbit terms, and none is a barrier. Against measurements, r²SCAN+rVV10 overbound atoms on metals by a mean 12% of their bonds (28% for halogens), where RPBE erred by 5%, and its shifts of levels were off by 38%. Both missed our marks. No binding energy was checked on a semiconductor. A rebuilt layer's shift of levels depends on the structure that its search ended in, which all the methods share. In 76 such layers a second search moved it by a mean 22% (0.24 eV) in r²SCAN+rVV10, and by up to 2 eV, with a change of sign. It moved 78 plain overlayers' shifts by a mean 4%, and seven of those by 0.05 to 0.5 eV."], "members": [{"member": "F", "r²SCAN+rVV10": 0.83, "RPBE": 0.81, "rev-vdW-DF2": 0.8, "HSE06": 0.86}, {"member": "Cl", "rev-vdW-DF2": 0.69, "HSE06": 0.75}]}, {"quantity": "the energy to take off CH₂(g), in eV", "methods_and_checks": ["r²SCAN+rVV10. Each value is one local removal from the lowest structure that a search found, with ligands from within 5 Å. What stays behind was only relaxed, so a value is an upper bound, and can jump by several eV between members with the atom that was within reach and how well its hole heals. All the methods share those structures, so their agreement doesn't make such a jump a trend in etching. None has been checked against a measurement. RPBE, rev-vdW-DF2 and HSE06 are single points on the r²SCAN+rVV10 structures and lattice, and of those only rev-vdW-DF2 has dispersion. The cell keeps the untreated lattice, so a modified layer can be strained. Energies have no zero-point, thermal or spin–orbit terms, and none is a barrier."], "members": [{"member": "F", "note": "Bonds cut: 2 C–C. It had 2 of its 2 ligands already.", "r²SCAN+rVV10": 6.0, "RPBE": 5.08, "rev-vdW-DF2": 6.03, "HSE06": 6.23}, {"member": "Cl", "note": "Bonds cut: 2 C–C. It had 2 of its 2 ligands already.", "RPBE": 5.13, "rev-vdW-DF2": 6.0, "HSE06": 6.23}]}]}